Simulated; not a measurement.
{"series": "Ions by the loss of OMe from MoOₙ(OMe), in the gas", "what_changes": "the number of O ligands, n", "about": "These values are gathered from the members' own records, and the series may have further members that aren't given here. A pair of members is compared in the methods that have both. The methods disagree on it if two put it in opposite orders, each by more than any stated margin, and it's otherwise too close to tell if one is within that margin. Signs are counted likewise. A percentage is null where the mean size is within the margin. Agreement between methods doesn't show that they're right.", "quantities": [{"quantity": "the threshold at 0 K of dissociative attachment, with the electron on what is lost, in eV", "methods_and_checks": ["A threshold is the least energy that an electron has to bring for the parts at rest, with no barrier or resonance calculated, and a negative one means that the step gives out energy. Single points in PySCF, in a triple-zeta basis with diffuse functions (quadruple zeta for CCSD(T)), on ωB97X-D3(BJ) structures, with a shared spin–orbit shift and, unless the value is vertical, zero-point energy. A member may never have been made. Each ion has the lowest form that any start reached. Other isomers weren't searched for, and may lie lower. Thresholds of attachment aren't checked against measurements."], "members": [{"member": "e⁻ + Mo(OMe) → Mo + OCH3⁻", "ωB97M-V": 1.55, "PBE0-D3(BJ)": 1.5, "r²SCAN-D4": 1.53, "B2GP-PLYP-D3(BJ)": 1.64, "CCSD(T)": 1.52}, {"member": "e⁻ + MoO(OMe) → MoO + OCH3⁻", "ωB97M-V": 2.99, "PBE0-D3(BJ)": 2.95, "r²SCAN-D4": 2.97, "B2GP-PLYP-D3(BJ)": 3.15, "CCSD(T)": 3.08}, {"member": "e⁻ + MoO2(OMe) → MoO2 + OCH3⁻", "ωB97M-V": 2.91, "PBE0-D3(BJ)": 2.91, "r²SCAN-D4": 2.96, "B2GP-PLYP-D3(BJ)": 3.04, "CCSD(T)": 3.01}], "agreement": {"margin": 0.05, "all methods": {"on_each_member's_sign": {"agree": 3, "disagree": 0}, "on_each_pair's_order": {"agree": 2, "disagree": 0, "too_close_to_tell": 1}}, "PBE0-D3(BJ) against ωB97M-V": {"on_each_member's_sign": {"agree": 3, "disagree": 0}, "on_each_pair's_order": {"agree": 2, "disagree": 0, "too_close_to_tell": 1}, "mean_difference": -0.03, "mean_absolute_difference_as_percent_of_the_mean_size": 1.2, "mean_absolute_difference_in_changes_between_members_as_percent_of_their_mean_size": 3.5}, "r²SCAN-D4 against ωB97M-V": {"on_each_member's_sign": {"agree": 3, "disagree": 0}, "on_each_pair's_order": {"agree": 2, "disagree": 0, "too_close_to_tell": 1}, "mean_difference": 0.00333, "mean_absolute_difference_as_percent_of_the_mean_size": 1.2, "mean_absolute_difference_in_changes_between_members_as_percent_of_their_mean_size": 4.9}, "B2GP-PLYP-D3(BJ) against ωB97M-V": {"on_each_member's_sign": {"agree": 3, "disagree": 0}, "on_each_pair's_order": {"agree": 3, "disagree": 0}, "mean_difference": 0.127, "mean_absolute_difference_as_percent_of_the_mean_size": 5.1, "mean_absolute_difference_in_changes_between_members_as_percent_of_their_mean_size": 4.9}, "CCSD(T) against ωB97M-V": {"on_each_member's_sign": {"agree": 3, "disagree": 0}, "on_each_pair's_order": {"agree": 3, "disagree": 0}, "mean_difference": 0.0533, "mean_absolute_difference_as_percent_of_the_mean_size": 3.0, "mean_absolute_difference_in_changes_between_members_as_percent_of_their_mean_size": 9.0}}}, {"quantity": "the threshold at 0 K of dissociative ionisation, in eV", "methods_and_checks": ["A threshold is the least energy that an electron has to bring for the parts at rest, with no barrier or resonance calculated, and a negative one means that the step gives out energy. Single points in PySCF, in a triple-zeta basis with diffuse functions (quadruple zeta for CCSD(T)), on ωB97X-D3(BJ) structures, with a shared spin–orbit shift and, unless the value is vertical, zero-point energy. A member may never have been made. Each ion has the lowest form that any start reached. Other isomers weren't searched for, and may lie lower. The check that follows covers only the members that are marked as within it. On 16 measured thresholds of dissociative ionisation (of halomethanes, three hydrides and three carbonyls), ωB97M-V is off by a mean of 0.25 eV (2.1%), which passes the limit of 3% that was set beforehand, as do its trends."], "members": [{"member": "e⁻ + Mo(OMe) → Mo⁺ + OCH3 + 2 e⁻", "ωB97M-V": 9.93, "PBE0-D3(BJ)": 10.07, "r²SCAN-D4": 10.4, "B2GP-PLYP-D3(BJ)": 10.11, "CCSD(T)": 10.15}, {"member": "e⁻ + MoO(OMe) → MoO⁺ + OCH3 + 2 e⁻", "note": "The methods disagree on the spin of MoO⁺: the doublet is lower in ωB97M-V, by up to 0.10 eV. The relaxed MoO⁺ is taken as the quartet in every method.", "ωB97M-V": 11.99, "PBE0-D3(BJ)": 11.96, "r²SCAN-D4": 12.03, "B2GP-PLYP-D3(BJ)": 12.03, "CCSD(T)": 12.04}, {"member": "e⁻ + MoO2(OMe) → MoO2⁺ + OCH3 + 2 e⁻", "note": "In the reference determinant of B2GP-PLYP-D3(BJ), MoO2⁺ is a mixture of spins (⟨S²⟩ is 0.91, against 0.75 for a pure doublet), which makes B2GP-PLYP-D3(BJ) less sure.", "ωB97M-V": 13.0, "PBE0-D3(BJ)": 12.97, "r²SCAN-D4": 12.99, "B2GP-PLYP-D3(BJ)": 13.15, "CCSD(T)": 13.01}], "agreement": {"margin": 0.05, "all methods": {"on_each_member's_sign": {"agree": 3, "disagree": 0}, "on_each_pair's_order": {"agree": 3, "disagree": 0}}, "PBE0-D3(BJ) against ωB97M-V": {"on_each_member's_sign": {"agree": 3, "disagree": 0}, "on_each_pair's_order": {"agree": 3, "disagree": 0}, "mean_difference": 0.0267, "mean_absolute_difference_as_percent_of_the_mean_size": 0.6, "mean_absolute_difference_in_changes_between_members_as_percent_of_their_mean_size": 5.5}, "r²SCAN-D4 against ωB97M-V": {"on_each_member's_sign": {"agree": 3, "disagree": 0}, "on_each_pair's_order": {"agree": 3, "disagree": 0}, "mean_difference": 0.167, "mean_absolute_difference_as_percent_of_the_mean_size": 1.5, "mean_absolute_difference_in_changes_between_members_as_percent_of_their_mean_size": 15.6}, "B2GP-PLYP-D3(BJ) against ωB97M-V": {"on_each_member's_sign": {"agree": 3, "disagree": 0}, "on_each_pair's_order": {"agree": 3, "disagree": 0}, "mean_difference": 0.123, "mean_absolute_difference_as_percent_of_the_mean_size": 1.1, "mean_absolute_difference_in_changes_between_members_as_percent_of_their_mean_size": 4.6}, "CCSD(T) against ωB97M-V": {"on_each_member's_sign": {"agree": 3, "disagree": 0}, "on_each_pair's_order": {"agree": 3, "disagree": 0}, "mean_difference": 0.0933, "mean_absolute_difference_as_percent_of_the_mean_size": 0.8, "mean_absolute_difference_in_changes_between_members_as_percent_of_their_mean_size": 6.8}}}, {"quantity": "the threshold at 0 K of dissociative attachment, with the electron on what remains, in eV", "methods_and_checks": ["A threshold is the least energy that an electron has to bring for the parts at rest, with no barrier or resonance calculated, and a negative one means that the step gives out energy. Single points in PySCF, in a triple-zeta basis with diffuse functions (quadruple zeta for CCSD(T)), on ωB97X-D3(BJ) structures, with a shared spin–orbit shift and, unless the value is vertical, zero-point energy. A member may never have been made. Each ion has the lowest form that any start reached. Other isomers weren't searched for, and may lie lower. Thresholds of attachment aren't checked against measurements."], "members": [{"member": "e⁻ + Mo(OMe) → Mo⁻ + OCH3", "ωB97M-V": 2.39, "PBE0-D3(BJ)": 2.53, "r²SCAN-D4": 2.6, "B2GP-PLYP-D3(BJ)": 2.57, "CCSD(T)": 2.36}, {"member": "e⁻ + MoO(OMe) → MoO⁻ + OCH3", "note": "The methods disagree on the spin of MoO⁻: the sextet is lower in PBE0-D3(BJ) and r²SCAN-D4, by up to 0.23 eV. The relaxed MoO⁻ is taken as the quartet in every method.", "ωB97M-V": 3.27, "PBE0-D3(BJ)": 3.41, "r²SCAN-D4": 3.48, "B2GP-PLYP-D3(BJ)": 3.59, "CCSD(T)": 3.39}, {"member": "e⁻ + MoO2(OMe) → MoO2⁻ + OCH3", "ωB97M-V": 2.28, "PBE0-D3(BJ)": 2.23, "r²SCAN-D4": 2.38, "B2GP-PLYP-D3(BJ)": 2.67, "CCSD(T)": 2.48}], "agreement": {"margin": 0.05, "all methods": {"on_each_member's_sign": {"agree": 3, "disagree": 0}, "on_each_pair's_order": {"agree": 2, "disagree": 1}}, "PBE0-D3(BJ) against ωB97M-V": {"on_each_member's_sign": {"agree": 3, "disagree": 0}, "on_each_pair's_order": {"agree": 3, "disagree": 0}, "mean_difference": 0.0767, "mean_absolute_difference_as_percent_of_the_mean_size": 4.2, "mean_absolute_difference_in_changes_between_members_as_percent_of_their_mean_size": 19.2}, "r²SCAN-D4 against ωB97M-V": {"on_each_member's_sign": {"agree": 3, "disagree": 0}, "on_each_pair's_order": {"agree": 3, "disagree": 0}, "mean_difference": 0.173, "mean_absolute_difference_as_percent_of_the_mean_size": 6.5, "mean_absolute_difference_in_changes_between_members_as_percent_of_their_mean_size": 11.1}, "B2GP-PLYP-D3(BJ) against ωB97M-V": {"on_each_member's_sign": {"agree": 3, "disagree": 0}, "on_each_pair's_order": {"agree": 2, "disagree": 1}, "mean_difference": 0.297, "mean_absolute_difference_as_percent_of_the_mean_size": 11.2, "mean_absolute_difference_in_changes_between_members_as_percent_of_their_mean_size": 21.2}, "CCSD(T) against ωB97M-V": {"on_each_member's_sign": {"agree": 3, "disagree": 0}, "on_each_pair's_order": {"agree": 2, "disagree": 1}, "mean_difference": 0.0967, "mean_absolute_difference_as_percent_of_the_mean_size": 4.4, "mean_absolute_difference_in_changes_between_members_as_percent_of_their_mean_size": 23.2}}}]}